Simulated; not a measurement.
{"formula": "NaLiTi2O4", "space_group": "P1", "property": "magnetic ground state among collinear orders", "method": {"name": "r²SCAN+U (U = 1.4 eV on Ti)", "program": "dft", "known_error": "On oxides and halides with a U in our tests, it told rightly whether a magnet has a net moment or is an antiferromagnet in 158 of 184, missed measured ordered moments by 0.3 μB on average, and gave an order to 10 of 11 that really have none. Its competing phases and elements may have used any of our builds. Put on one zero, their energies agreed within 0.13 meV per atom in nine of ten, but about one magnetic run in fifty ended in another state."}, "notes": ["The moments are spins alone, and a site's is that within a sphere whose radius is about 0.4 of its atom's shortest bond.", "A label such as Ti2 counts that element's sites, in the structure's order.", "The crystal's structure is within 0.1 Å of space group P-1.", "A U can give moments to a compound with one d electron that really has none, as it does the metal SrVO₃, and VO₂, whose ions really pair.", "With a U, an order of the d orbitals can distort a crystal far more than it really does."], "caution": "Some of these results are doubtful; see the notes after them.", "values": {"magnetic_order": "antiferromagnetic", "kind_of_order_is_decided_in_this_method": true, "net_moment_μB_per_formula_unit": 0.0, "site_moments_μB": {"Ti2": [0.68, -0.68], "Ti1": [0.64, -0.64], "O4": [0.03, -0.03], "O3": [0.03, -0.03]}, "list_of_orders": [{"order": "the ground state's order (spins opposed in 2/3 of the Ti–Ti pairs at 3.04 Å, 1/3 at 5.27 Å and 1/4 at 5.46 Å)", "energy_meV_per_magnetic_atom": -6.0}, {"order": "spins opposed in 2/3 of the Ti–Ti pairs at 3.04 Å, 1/3 at 5.27 Å and 3/4 at 5.46 Å", "energy_meV_per_magnetic_atom": -5.8}, {"order": "spins opposed in 2/3 of the Ti–Ti pairs at 3.04 Å, 2/3 at 5.27 Å and none at 5.46 Å", "energy_meV_per_magnetic_atom": -4.1}, {"order": "spins opposed in 2/3 of the Ti–Ti pairs at 3.04 Å, 2/3 at 5.27 Å and half at 5.46 Å", "energy_meV_per_magnetic_atom": -4.1}, {"order": "parallel spins", "energy_meV_per_magnetic_atom": 0}]}, "structure": {"cell": {"a": 3.041, "b": 5.278, "c": 5.46, "alpha": 70.56, "beta": 88.66, "gamma": 89.86}, "sites": [["Na", "1a", 0, 0, 0], ["Li", "1a", 0.5154, 0.498, 0.0022], ["Ti", "1a", 0.0017, 0.5012, 0.5002], ["Ti", "1a", 0.4929, 0.0022, 0.4999], ["O", "1a", 0.028, 0.2374, 0.2825], ["O", "1a", 0.486, 0.7266, 0.2865], ["O", "1a", 0.5147, 0.2751, 0.7147], ["O", "1a", 0.9604, 0.7668, 0.7149]], "relaxed_in": "r²SCAN+U (U = 1.4 eV on Ti)", "starting_structure": "a calculated one, made by putting other elements into a structure from the Materials Project or the Crystallography Open Database and relaxing it with the learned potential PET-OMat"}, "ground_state": {"method": "r²SCAN+U", "program": "dft", "energy_above_hull_meV_per_atom": 29}, "notes_on_the_results": {"notes": ["By their coarse meshes of k-points, the list's energies can be several meV off.", "The crystal's relaxation began in space group P2/m with 8 atoms in the primitive cell, and didn't keep that symmetry.", "Spins are opposed in all of the Ti1–Ti1 pairs at 3.04 Å and in all of the Ti2–Ti2 pairs at 3.04 Å. The spins form (100) layers 1.5 Å apart, two up and two down.", "This is the lowest state found from 16 collinear starts. The list's distances and energies, per Ti, are from rougher runs with fewer k-points, on the structure relaxed from parallel spins. With the two compared states relaxed and with the full k-points, this state lies 7.4 meV per Ti below parallel spins. The list leaves out further states, from −4.1 up.", "The electrons with a U may settle in several states, and this is the lowest that a search found in this cell. The orbitals with a U have less symmetry than the starting structure, and the atoms were free to follow. A run that starts from free atoms' orbitals, with high parallel spins, ends instead in a metal. That lies 16 meV per atom above the lowest state that a search of the orbitals finds, with both on a starting guess that a learned potential had relaxed and DFT hadn't."]}}